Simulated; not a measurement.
{"formula": "CeAg3Te3", "space_group": "R-3", "property": "a calculation that gave no result", "of": {"calculation": "the spins' linear response", "settings": {"transition": "Curie", "functional": "r2SCAN"}}, "method": {"name": "the spins' linear response, for the crystal as relaxed in r²SCAN+rVV10", "program": "dft"}, "notes": ["The remaining notes are on the crystal's structure and ground state.", "r²SCAN leaves the 4f electron of trivalent Ce at the Fermi level, which can make an insulator a metal. A partly filled 4f shell has several states in r²SCAN, and a calculation can end in one that is up to 0.1 eV per atom above the lowest.", "The ground state leaves out spin–orbit coupling, which may narrow its gap.", "r²SCAN+rVV10 can choose the wrong magnetic order, or give one to a crystal that really has none."], "caution": "The crystal's structure or ground state is in some doubt; see the notes after the results.", "structure": {"cell": {"a": 7.859, "c": 22.167}, "sites": [["Ag", "18f", 0.0026, 0.3617, 0.1277], ["Ce", "6c", 0, 0, 0.3337], ["Te", "18f", 0.0017, 0.3162, 0.923]], "relaxed_in": "r²SCAN+rVV10", "starting_structure": "a calculated one from the Alexandria database"}, "ground_state": {"method": "r²SCAN+rVV10", "program": "dft", "energy_above_hull_meV_per_atom": 12, "magnetic_order": "ferromagnetic", "kind_of_order_is_decided_in_this_method": false}, "notes_on_the_results": {"notes": ["The calculation in r²SCAN gave no ordering temperature. In this calculation its electrons settled in a metallic state, which is probably not their lowest, so there are no values.", "The remaining notes are on the crystal's structure and ground state.", "The magnetic order is undecided, since the states that were compared may fill their orbitals differently.", "Relaxing the crystal in its magnetic order failed or led to another order, so its structure is not its own minimum.", "Beside the open 4f shell of trivalent Ce, the gap in r²SCAN+rVV10 usually opens at the 4f levels, and one of this size was typically a third of HSE06's in our tests."]}, "run_times": {"this_calculation": ["r²SCAN single point (14 atoms, 50 k-points, spin-polarised, light settings): 68 s on 4 vCPUs (Intel Xeon)."]}}